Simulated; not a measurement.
{"formula": "AuSn", "space_group": "P6_3/mmc", "property": "dilute substitutional solute", "of": {"solute": "Se"}, "method": {"name": "r²SCAN supercell, relaxed in a fixed cell and corrected for its strain", "program": "dft", "known_error": "In pure non-magnetic metals, plain r²SCAN missed 22 measured heats of solution by 0.13 eV on average and up to 0.5, 32 changes of volume by 0.6 Å³ and up to 3.8, with transition metals' the worst, and 18 bindings with a vacancy by 0.07 eV and up to 0.2, and all three heats at saturation were 0.3 to 0.7 eV too high; no compound was checked."}, "notes": ["One atom of Se took the place of one of Sn or Au in a supercell of 48 atoms that repeats every 10.4 Å, and the atoms were relaxed in the fixed cell. Each of two unlike sites was calculated.", "No site between the atoms was calculated. Each relaxation kept its starting symmetry, so a lower form with less would have been missed. Zero-point motion and the entropy of vibrations are left out.", "The values leave out spin–orbit coupling."], "structure": {"cell": {"a": 4.355, "c": 5.602}, "sites": [["Au", "2a", 0, 0, 0], ["Sn", "2c", "1/3", "2/3", 0.25]], "relaxed_in": "r²SCAN", "starting_structure": "a measured one from the Crystallography Open Database"}, "values": {"replaces": "Sn", "heat_of_solution_from_its_element_eV": 0.21, "chemical_potential_of_the_replaced_atom_for_that_heat_from_its_element_eV": -0.26, "heat_of_solution_at_saturation_eV": 0.86, "change_of_volume_Å3_per_solute_atom": -1.8}, "ground_state": {"method": "r²SCAN", "program": "dft", "energy_above_hull_meV_per_atom": 0, "magnetic_order": "none"}, "notes_on_the_results": {"notes": ["Its heat of solution on Sn is 0.21 eV, counted from trigonal Se (space group P3_121). That is for the growth of the host that favours the solute most, with a chemical potential, counted from the element at 0 K, of −0.26 eV for Sn, in equilibrium with elemental Au. It would be 0.82 eV on Au, in the growth that favours each. At saturation the heat on Sn is 0.86 eV, with chemical potentials, counted from the elements at 0 K, of −0.65 eV for Se and −0.26 eV for Sn, in equilibrium with elemental Au and solid SnSe from the Materials Project. The higher that is, the less dissolves.", "Relaxing moves the nearest atoms: 6 Au by 0.02 Å outwards on average. By the cell's stress and the host's bulk modulus, each atom of Se would shrink the crystal by 1.8 Å³, or 8% of a mean atom's volume. No moment was put on the solute."]}, "run_times": {"this_property": ["Choice of a supercell: 3 s on 16 vCPUs (Intel Xeon).", "r²SCAN single point, 3 runs (4 atoms, 1,536 k-points): 12 to 15 s each on 4 vCPUs (AMD EPYC), summing to 41 s.", "r²SCAN single point, 2 runs (48 atoms, 128 k-points): 68 s to 2.0 min each on 16 vCPUs (AMD EPYC).", "r²SCAN relaxation in a fixed cell, 4 runs (48 atoms, 3×3×3 k-mesh): from 26 s (4 steps) to 67 s (3 steps) on 16 vCPUs (AMD EPYC), summing to 2.9 min.", "Together these used 1.7 vCPU-hours.", "Its runs, timed or not, include those on the perfect crystal, but not any shared ones behind its elements' energies and its competing phases."]}}